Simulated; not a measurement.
{"material": "amorphous Si₅₃Ca₂₃B₁₆Y₈ oxynitride with 39% N", "nominal_atomic_percent": {"B": 6.72, "Ca": 9.66, "N": 22.62, "O": 35.38, "Si": 22.26, "Y": 3.36}, "how_its_cells_were_made": "The learned potential PET-MAD-S 1.6 cooled 6 melts of about 100 atoms (starting temperature 4200 to 4400 K) at 120 K/ps, with its pressure corrected to DFT's, to 45% of their starting temperature, and then to 300 K in a few ps. VASP, in r²SCAN+rVV10 without spin, then relaxed each glass's atoms and volume at 0 K. Springs kept the hot anions from pairing. So fast a quench leaves more disorder than a real glass has, and the composition may really crystallise or unmix.", "caution": "Some of these results are doubtful; see the notes after them.", "cells": 6, "density": {"method": "The volume that VASP's r²SCAN+rVV10 gave after the learned potential's quench.", "known_error": "It was 4% from the measured density (root mean square) in 45 oxide glasses and dense films.", "g_per_cm3": 2.96}, "thermal_conductivity": {"method": "Calculated by the harmonic theory of Allen and Feldman, in r²SCAN+rVV10 without spin, by our plane-wave PAW DFT code. That relaxed each cell's atoms again at its volume, to 0.003 eV/Å, and found its force constants by perturbation theory, at 500 eV and Γ. They were interpolated to 4×4×4 wavevectors, with the long-ranged forces of the Born charges. A mode's diffusivity sums its couplings to the others by the heat flux, and we gave that sum's delta function a Gaussian's standard deviation of 1.4 to 1.5 meV, which is four spacings of the lower half of the modes. The modes have Bose–Einstein statistics, and the structure is frozen at every temperature. Anharmonicity, the long free paths of sound waves, any electrons' heat and a film's interfaces are left out.", "known_error": "It usually reads low, and it failed its check on films. For about 55 bulk oxide glasses at room temperature, it gave a median 0.8 of the measured value, and 0.65 to 1.1 for eight in ten. About a quarter of those were measured as diffusivities, which we multiplied by our own heat capacities. For 19 oxide and nitride films the median was 0.8 too, but that range was 0.5 to 1.6, and it predicted the changes between one laboratory's films no better than assuming none. In–Zn and In–Ga–Zn oxides read 0.45 to 0.75, and no oxide of Hf or Zr could be checked. Other temperatures are nearly unchecked, and the cold values can be much lower still, as Si₃N₄'s was at 100 K.", "numerical_tests": "In tests on three to fourteen oxide cells each, other k-points, a higher cutoff or HSE06 moved the value at 300 K by under 2%. Twice the atoms moved Al₂O₃'s by 2%, and SiO₂'s by −1 ± 8%. VASP's force constants, with our own sum, agreed within 3% in two cells.", "cautions": ["Some of these results are doubtful; see the notes after them."], "at_300_k_w_per_m_k": 0.845, "its_standard_error_over_the_cells": 0.02, "by_cell_at_300_k_w_per_m_k": {"1": 0.8, "2": 0.805, "3": 0.878, "4": 0.943, "5": 0.836, "6": 0.809}, "thermal_diffusivity_at_300_k_mm2_per_s": 0.416, "by_temperature_w_per_m_k": {"100 K": 0.424, "150 K": 0.59, "200 K": 0.705, "250 K": 0.786, "300 K": 0.845, "400 K": 0.925, "500 K": 0.973, "600 K": 1.0}, "notes_on_the_results": {"cautions": ["In cell 3, some interpolated modes away from Γ are imaginary, and are left out.", "In cell 3, halving or doubling the Gaussian changes the value at 100 K by 14%."]}}, "minimum_thermal_conductivity": {"method": "Cahill and Pohl's formula, for comparison, with the speeds of sound from Voigt's averages of VASP's r²SCAN+rVV10 elastic constants. For those a learned potential proposed how the ions follow a strain.", "known_error": "For about 75 oxides and nitrides, the value at 300 K was a median 1.0 times the measured one, and 0.7 to 1.6 for eight in ten. Such cells' Young's moduli average about a fifth under the measured ones, so the speeds are probably a tenth low.", "longitudinal_and_transverse_speeds_km_per_s": [6.5, 3.5], "at_300_k_w_per_m_k": 1.2, "at_high_temperature_w_per_m_k": 1.4}, "thermodynamics": {"method": "Our harmonic sums over the same r²SCAN+rVV10 modes of our DFT code, at constant volume.", "known_error": "They weren't checked against measurements. They leave out anharmonicity, expansion, the glass transition and the configurational entropy.", "heat_capacity_j_per_g_k": {"100 K": 0.248, "150 K": 0.39, "200 K": 0.507, "250 K": 0.605, "300 K": 0.685, "400 K": 0.803, "500 K": 0.882, "600 K": 0.935}, "vibrational_entropy_at_300_k_j_per_k_and_mole_of_atoms": 14.8, "zero_point_energy_mev_per_atom": 98.1}, "vibrations": {"method": "Our sums over the same harmonic r²SCAN+rVV10 modes and Allen–Feldman diffusivities of our DFT code, with the cells pooled. A participation ratio is 1 where all atoms share a mode's energy equally.", "known_error": "They weren't checked against measurements. In four cells of various glasses, VASP's wavenumbers agreed within about 5 cm⁻¹ (root mean square). So small a cell describes the lowest band poorly, and overstates a localised mode's participation ratio.", "columns": ["per cent of the modes", "their mean diffusivity in mm²/s", "per cent of the conductivity at 300 K", "their mean participation ratio at Γ", "per cent of the infrared intensity at Γ, by the Born charges of every cell"], "by_wavenumber_per_cm": {"0 to 100": [5.1, 0.854, 16.5, 0.24, 0.6], "100 to 200": [14.0, 0.578, 29.9, 0.33, 2.7], "200 to 300": [13.6, 0.45, 21.0, 0.4, 4.4], "300 to 400": [12.5, 0.36, 13.8, 0.43, 5.4], "400 to 500": [10.8, 0.311, 9.0, 0.4, 7.8], "500 to 600": [7.8, 0.22, 3.9, 0.3, 5.0], "600 to 700": [6.2, 0.169, 1.9, 0.24, 4.7], "700 to 800": [6.2, 0.149, 1.3, 0.22, 7.5], "800 to 900": [5.6, 0.128, 0.8, 0.17, 13.5], "900 to 1000": [6.8, 0.174, 1.0, 0.16, 17.8], "1000 to 1100": [5.3, 0.185, 0.6, 0.13, 11.5], "1100 to 1200": [2.6, 0.126, 0.2, 0.07, 5.4], "1200 to 1300": [1.8, 0.068, 0.0, 0.05, 4.5], "1300 to 1400": [0.9, 0.079, 0.0, 0.03, 3.2], "1400 to 1500": [0.4, 0.071, 0.0, 0.03, 2.4], "1500 to 1600": [0.1, 0.068, 0.0, 0.04, 0.3], "1700 to 1800": [0.1, 0.029, 0.0, 0.02, 0.9], "1800 to 1900": [0.2, 0.045, 0.0, 0.02, 1.2], "1900 to 2000": [0.2, 0.035, 0.0, 0.02, 1.2]}}, "dielectric_response": {"method": "Perturbation theory in r²SCAN+rVV10 by our DFT code, on a shifted 2×2×2 mesh, with the ions' part from the harmonic modes at Γ. One soft mode can dominate that part in a cell, so these are medians over every cell.", "known_error": "These weren't themselves checked against measurements. In 356 oxide cells both constants were a median 2% above those of a method in VASP, whose static constant erred by about 25% against measured oxides. That one was 1.6 to 1.8 times too high for five of nine films with much La or Zr, and only 0.4 to 0.6 of the four highest measured constants, those of Nb₂O₅, SrTa₂O₆, LaLuO₃ and a bismuth borate.", "electronic_dielectric_constant": 3.19, "static_dielectric_constant": 9.59, "mean_born_charges_e": {"B": 1.93, "Ca": 2.43, "N": -2.21, "O": -1.94, "Si": 3.13, "Y": 3.6}}, "notes_on_the_results": {"caution": ["In these cells, as last relaxed in r²SCAN+rVV10 by our DFT code, boron has only two neighbours within 2 Å at 9 of 40 sites. The learned potential's fast quench often leaves such atoms, which a real glass needn't have. In r²SCAN+rVV10, cells with them typically have a harmonic mode at 1,800 to 2,100 cm⁻¹, which cells without them lack."]}, "run_times": ["r²SCAN+rVV10 relaxation, perturbation theory with a field and Allen–Feldman sums in our DFT code, 6 runs (98 to 102 atoms): 314 to 447 s each on 16 vCPUs (AMD EPYC)."]}